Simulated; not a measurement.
{"formula": "Mg5In", "space_group": "Cmmm", "property": "orbital make-up of the electronic states", "method": {"name": "r²SCAN, with Löwdin's projections of the states", "program": "our DFT code", "known_error": "In our tests on 61 crystals, our DFT code and VASP agreed within 0.05 eV on a centre and 1 point on a share nine times in ten, but another choice of orbitals often changes a share by 10 to 60% of itself, and typically moves a centre by 0.1 eV, or by 0.3 for an early metal's d and 0.7 for a metal's p."}, "notes": ["Our DFT code projects the states on free atoms' orbitals, made orthogonal by Löwdin's method, and our own script averages over energy, so counts and shares are approximate.", "A shell's centre is the mean energy of the middle 80% of its filled states, over all its element's atoms, and its marks are the means around their 10% and 90% points. Its count includes its share of the bonds, so a formally empty shell has one too.", "Energies are from the Fermi level, and states are counted down to −17 eV. A shell may have gaps between its marks, so its centre is a mean and needn't be a level. Weight in a distant band can pull a mark far out, and the centre too.", "Densities of states are of both spins, and are converged to about 5%, except beside narrow peaks and in dips. Those at the Fermi level are averaged over about 0.1 eV, so beside a steep edge they take in its tail.", "These states are calculated without spin–orbit coupling, which would split In 5p."], "caution": "Some of these results are doubtful; see the notes after them.", "structure": {"cell": {"a": 4.462, "b": 13.35, "c": 4.513}, "sites": [["Mg", "2a", 0, 0, 0], ["Mg", "4i", 0, 0.3338, 0], ["Mg", "4j", 0, 0.1639, 0.5], ["In", "2c", 0.5, 0, 0.5]], "relaxed_in": "r²SCAN", "starting_structure": "a calculated one from the Alexandria database"}, "values": {"filled_shells": {"In 5s": {"electrons_per_atom": 1.7, "centre_eV": -5.64, "lower_mark_eV": -7.7, "upper_mark_eV": -2.1}, "In 5p": {"electrons_per_atom": 3.7, "centre_eV": -2.53, "lower_mark_eV": -5.1, "upper_mark_eV": -0.6}}, "states_at_the_fermi_level_per_eV_per_atom": 0.39, "mean_states_per_eV_per_atom_in_ranges_from_the_fermi_level": {"−1.5 to 0 eV": 0.38, "−0.3 to 0 eV": 0.38, "0 to 0.3 eV": 0.38, "0 to 1.5 eV": 0.41}, "shares_at_the_fermi_level_percent": {"In 5p": 23, "In 5s": 2, "the rest": 74}, "states_at_the_fermi_level_per_eV_per_atom_of_its_element": {"In 5s": 0.056, "In 5p": 0.55}}, "ground_state": {"method": "r²SCAN", "program": "our DFT code", "energy_above_hull_meV_per_atom": 10, "magnetic_order": "none"}, "notes_on_the_results": {"notes": ["Within 1.5 eV of the Fermi level the density of states, per eV and atom and averaged over about 0.1 eV, is highest (0.44) at +1.20 eV. Within 1.5 eV of the Fermi level it is lowest (0.37) at the lower end of that range.", "The rest of the states lies in shells that aren't named, such as most elements' outer s, or in no orbital, as between the atoms. At the Fermi level it is so large that the named shells are a poor description. Most metals' empty p shells aren't projected on, so their neighbours' counts and shares take in part of that weight."]}, "run_times": {"this_property": ["Our DFT code, r²SCAN single point with density of states (6 atoms, 648 k-points, 3,840-point k-mesh for the density of states): 18 s on 16 vCPUs (AMD EPYC)."]}}